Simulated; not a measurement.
{"formula": "GdTaC2", "space_group": "R-3m", "property": "relaxed structure and formation energy", "method": {"name": "r²SCAN", "program": "dft", "known_error": "On alloys and other crystals with few anions or none in our tests, it missed measured formation enthalpies by 0.05 eV per atom and volumes by 1.5% on average. Its competing phases and elements may have used any of our builds. Put on one zero, their energies agreed within 0.13 meV per atom in nine of ten, but about one magnetic run in fifty ended in another state."}, "notes": ["A learned potential took the relaxation's first steps, and DFT finished it. No distortion of lower symmetry was looked for, except any that an order of spins or orbitals brings, so the crystal may be unstable against one.", "The values with spin–orbit coupling rest on a further run, with no atom moved and the spins started along c. All the others leave it out.", "The hull is built from a list of measured and predicted phases of these elements, in the same method. Most of those were relaxed by a learned potential and then loosely by DFT, which in a few left the potential's cell as it was.", "In our tests the cohesive energies of 22 transition metals missed by 0.4 eV per atom on average, and a compound carries its elements' errors in proportion.", "The states at the Fermi level are averaged over about 0.1 eV.", "Our list of phases has no other structure of this formula, so none was compared.", "r²SCAN can choose the wrong magnetic order in a metal."], "caution": "Some of these results are doubtful; see the notes after them.", "values": {"formation_energy_eV_per_atom": -0.543, "energy_above_hull_meV_per_atom": 0, "cohesive_energy_eV_per_atom": 7.34, "band_gap_eV": 0.0, "states_at_fermi_level_per_eV_per_atom": 0.15, "unenhanced_sommerfeld_coefficient_mJ_per_K2_per_mol_of_atoms": 0.35, "density_g_per_cm3": 11.24, "volume_Å3_per_atom": 13.38, "magnetic_order": "antiferromagnetic", "kind_of_order_is_decided_in_this_method": false, "net_moment_μB_per_formula_unit": 0.0, "formation_energy_with_spin_orbit_eV_per_atom": -0.543, "band_gap_with_spin_orbit_eV": 0.0, "states_at_fermi_level_with_spin_orbit_per_eV_per_atom": 0.16, "dimensions_of_bonding": 3, "is_polar": false, "nearest_neighbours_Å": {"Ta–C": 2.26, "Gd–C": 2.5}, "neighbours": {"Gd": "6 C at 2.50 Å, 6 Gd at 3.31 Å and 6 Ta at 3.41 Å [GdC₆ octahedron, angles 83 to 97°]", "Ta": "6 C at 2.26 Å, 6 Ta at 3.31 Å and 6 Gd at 3.41 Å [TaC₆ octahedron, angles 86 to 94°]", "C": "3 Ta at 2.26 Å and 3 Gd at 2.50 Å"}, "lowest_mixture_of_other_formulas": [{"formula": "GdTa3C4", "space_group": "R-3m", "share_of_atoms": 0.5, "formation_energy_eV_per_atom": -0.623, "structure_is_from": "our own calculations"}, {"formula": "Gd4C5", "space_group": "Pbam", "share_of_atoms": 0.281, "formation_energy_eV_per_atom": -0.376, "structure_is_by_analogy": true}, {"formula": "Gd2Ta2C3", "space_group": "C2/m", "share_of_atoms": 0.219, "formation_energy_eV_per_atom": -0.557, "structure_is_by_analogy": true}], "energy_above_that_mixture_meV_per_atom": -4}, "structure": {"cell": {"a": 3.306, "c": 16.963}, "sites": [["Gd", "3a", 0, 0, 0], ["Ta", "3b", 0, 0, 0.5], ["C", "6c", 0, 0, 0.2378]], "relaxed_in": "r²SCAN", "before_relaxation": {"source": "a calculated one, made by putting other elements into a structure from the Materials Project or the Crystallography Open Database and relaxing it with the learned potential PET-OMat", "space_group": "R-3m", "cell": {"a": 3.313, "c": 16.934}, "sites": [["Gd", "3a", 0, 0, 0], ["Ta", "3b", 0, 0, 0.5], ["C", "6c", 0, 0, 0.2381]]}}, "notes_on_the_results": {"notes": ["Through its 6 C, Gd shares edges with 6 Gd and 6 Ta, and corners with 6 Ta. Through its 6 C, Ta shares edges with 6 Gd and 6 Ta, and corners with 6 Gd.", "The formation energy is relative to ferromagnetic hcp Gd, bcc Ta and graphite.", "The relaxed crystal is itself among the listed phases, one from Alexandria.", "The magnetic order is undecided, since the lowest states are too close to rank with confidence.", "Its electrons could fill whole bands, but these overlap the next by at least 1.08 eV."]}, "run_times": {"relaxation_and_ground_state": ["r²SCAN single point, 13 runs (spin-polarised): from 5 s (4 atoms, 196 k-points) to 2.0 min (16 atoms, 1,024 k-points) on 4 vCPUs, summing to 6.8 min.", "r²SCAN relaxation, 3 runs (4 atoms, spin-polarised): from 17 s (864 k-points, 5 steps) to 55 s (4,096 k-points, 3 steps) on 4 vCPUs, summing to 1.8 min.", "r²SCAN single point with band energies (16 atoms, 1,024 k-points, bands at 113 k-points, spin-polarised): 1.7 min on 4 vCPUs (AMD EPYC 9R45).", "r²SCAN single point with density of states (16 atoms, 100 k-points, 800-point k-mesh for the density of states, spin-polarised): 25 s on 4 vCPUs (AMD EPYC 9R45).", "r²SCAN+SOC single point with density of states (16 atoms, 100 k-points, 800-point k-mesh for the density of states): 95 s on 4 vCPUs (Intel Xeon 6975P-C).", "Together these used 49 vCPU-minutes."]}}